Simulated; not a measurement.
{"formula": "Mg14GaSb", "space_group": "P-6m2", "property": "electric field gradients and quadrupole couplings", "method": {"name": "r²SCAN", "program": "dft", "known_error": "In our tests on 74 crystals, 83 quadrupole couplings of various elements lay typically 10% from the measured ones, and within 25% four times in five, though small ones can be far off."}, "notes": ["The gradients are for atoms at rest. Vzz is the tensor's principal value of largest size. A coupling is the size of eQVzz/h, for the isotope's tabulated quadrupole moment Q (Stone, IAEA, INDC(NDS)-0833, 2021). A site's number counts its element's sites in the structure's order.", "Spin–orbit coupling is left out, which can move the gradients at and beside Sb. In our tests it moved some heavy elements' by next to nothing, and Bi's in Bi₂Se₃ by over half."], "caution": "Some of these results are doubtful; see the notes after them.", "structure": {"cell": {"a": 6.287, "c": 10.297}, "sites": [["Mg", "2g", 0, 0, 0.2503], ["Mg", "3j", 0.8343, 0.1657, 0], ["Mg", "3k", 0.8336, 0.1664, 0.5], ["Mg", "6n", 0.4999, 0.5001, 0.2445], ["Ga", "1c", "1/3", "2/3", 0], ["Sb", "1d", "1/3", "2/3", 0.5]], "relaxed_in": "r²SCAN", "starting_structure": "a calculated one from the Materials Project"}, "values": {"sites": {"Mg1": {"Vzz_1e21_V_per_m2": 0.1, "asymmetry": 0.0, "isotope": "25Mg", "quadrupole_coupling_size_MHz": 0.486, "highest_NQR_line_MHz": 0.146}, "Mg2": {"Vzz_1e21_V_per_m2": 0.4, "asymmetry": 0.53, "isotope": "25Mg", "quadrupole_coupling_size_MHz": 1.95, "highest_NQR_line_MHz": 0.556}, "Mg3": {"Vzz_1e21_V_per_m2": 0.84, "asymmetry": 0.36, "isotope": "25Mg", "quadrupole_coupling_size_MHz": 4.04, "highest_NQR_line_MHz": 1.18}, "Mg4": {"Vzz_1e21_V_per_m2": 0.49, "asymmetry": 0.92, "isotope": "25Mg", "quadrupole_coupling_size_MHz": 2.38, "highest_NQR_line_MHz": 0.637}, "Ga": {"Vzz_1e21_V_per_m2": 0.05, "asymmetry": 0.0, "isotope": "69Ga", "quadrupole_coupling_size_MHz": 0.206, "highest_NQR_line_MHz": 0.103}, "Sb": {"Vzz_1e21_V_per_m2": 8.06, "asymmetry": 0.0, "Vzz_axis": "along c", "isotope": "121Sb", "quadrupole_coupling_size_MHz": 106, "highest_NQR_line_MHz": 31.7}}}, "ground_state": {"method": "r²SCAN", "program": "dft", "energy_above_hull_meV_per_atom": 68, "magnetic_order": "none"}, "notes_on_the_results": {"notes": ["At Sb, a coarser mesh of k-points changes the gradient by 8%.", "By Löwdin's projections, Sb's p orbital along the axis of Vzz holds 1.52 electrons, and the two across it 1.59 each on average. These counts move charge from anions to cations, so they compare only between sites with like neighbours, and to about 0.03 electron. In our tests an imbalance of under 0.2 electron followed the gradient poorly.", "At Mg1, Mg2, Mg3, Mg4 and Ga, a coarser mesh of k-points may change the gradient by up to a quarter, or by 0.04 × 10²¹ V/m² where it is small.", "Where the asymmetry is near 1, Vzz's sign and axis say little.", "The remaining notes are on the crystal's structure and ground state.", "Learned potentials relaxed some other structures of this formula and put them higher, and DFT didn't calculate them, so one may still be lower."]}, "run_times": {"this_property": ["r²SCAN single point with electric field gradients (16 atoms, 700 k-points): 19 s on 16 vCPUs (Intel Xeon).", "r²SCAN single point with electric field gradients (16 atoms, 320 k-points): 23 s on 4 vCPUs (Intel Xeon).", "r²SCAN single point (16 atoms, 847 k-points): 29 s on 16 vCPUs (Intel Xeon).", "Together these used 14 vCPU-minutes."]}}